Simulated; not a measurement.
{"material": "amorphous Si₉₁Al₉ oxynitride with 81% N", "family": "silicate glasses and oxynitrides", "design": {"base": "Si", "second": "Al", "second_percent": 9, "third": null, "third_percent": 0, "fourth": null, "fourth_percent": 0, "nitrogen": 81}, "nominal_atomic_percent": {"Al": 3.76, "N": 47.13, "O": 11.06, "Si": 38.05}, "method": "One cell of this glass, which learned potentials quenched from the melt and DFT then relaxed. One cell's values scatter about the glass's. Springs kept the hot anions from pairing. So fast a quench leaves more disorder than a real glass has, and the composition may really crystallise or unmix. VASP then calculated the cells in r²SCAN+rVV10 at one k-point, without spin. A cell counts as relaxed if no force is over 0.15 eV/Å. A learned potential proposes how the ions follow a strain or a field, and directions in which it slides are pinned. That can leave one cell's modulus a fifth too high. The moduli are Voigt's averages, an upper bound. Neighbours are counted within 1.32 times the cation's usual distance to its three nearest anions, and their means are over the cations. The mean bond length averages each kind of bond's median. The formation energy is from the elements' crystals and molecules, whose runs had their own cutoff and k-meshes, with no correction. The electrons' responses are plain r²SCAN's. The spectrum is of independent electrons on a finer mesh, with the empty bands raised by HSE06's shift. Tauc's line is fitted where α is 30,000 to 200,000 per cm, and no gap is given where it ends well below the cells' lowest transitions. The index is at 633 nm, from ε∞ in a finite field, with that spectrum's dispersion.", "check_against_measurements": {"summary": "Against measurements on dense films and bulk glasses of oxides and oxynitrides, this method's mean error, and its root-mean-square error in a change, were: density 1% low and 5% (45 cases); Young's modulus 18% low and 21% (29 cases); index 1% high and 3% (34 cases); dielectric constant κ 3% low and 37% (76 cases); Tauc gap 13% low and 23% (31 cases, and 1 with no value). Over amorphous materials of all sorts, they were 1% high and 2% for 50 bond lengths, and 1% high and 13% for 53 coordination numbers. No formation energy or thermal conductivity was compared.", "properties": {"density": {"bar": "met", "least_change_taken_as_resolved": "12%"}, "Young's modulus": {"bar": "missed, with an error in a change of 21% (23% among films), against a bar of 11% and 64% for predicting no change", "least_change_taken_as_resolved": "26%"}, "refractive index": {"bar": "missed, with an error in a change of 4.1% among films, against a bar of 3.5% and 19% for predicting no change", "least_change_taken_as_resolved": "7%"}, "dielectric constant κ": {"bar": "missed, with an error in a change of 37% (45% among films), against a bar of 15% and 90% for predicting no change", "least_change_taken_as_resolved": "57%"}, "Tauc gap": {"bar": "missed, with an error in a change of 23%, against a bar of 9% and 39% for predicting no change", "least_change_taken_as_resolved": "26%"}, "mean bond length": {"bar": "missed, with an error in a change of 2.7% among films, against a bar of 2% and 22% for predicting no change", "least_change_taken_as_resolved": "4%"}, "mean coordination number": {"bar": "missed, with an error in a change of 13% (15% among films), against a bar of 10% and 69% for predicting no change", "least_change_taken_as_resolved": "17%"}}}, "atoms_in_the_cell": {"Al": 3, "N": 49, "O": 11, "Si": 40}, "density_g_per_cm3": 3.044, "youngs_modulus_gpa": 252.489, "mean_coordination": 4.116, "mean_bond_length_angstrom": 1.74, "formation_energy_ev_per_atom": -1.402, "static_dielectric_constant": 8.489, "refractive_index": 1.965, "tauc_gap_ev": 5.143, "bulk_modulus_gpa": 174.443, "shear_modulus_gpa": 100.292, "electronic_dielectric_constant": 3.767, "hse06_gap_between_levels_at_gamma_ev": 4.755, "failures": [], "structure_from_the_learned_potential": {"cubic_cell_side_angstrom": 10.415, "positions_angstrom": {"Al": [[4.976, 3.876, 3.743], [3.211, 1.674, 9.815], [5.711, 8.853, 10.114]], "N": [[5.08, 0.984, 7.348], [7.394, 10.36, 5.69], [7.356, 6.489, 8.334], [2.792, 5.563, 0.77], [2.443, 1.061, 8.252], [9.372, 8.267, 9.433], [6.97, 8.715, 3.321], [0.67, 1.9, 2.132], [7.0, 3.367, 1.143], [5.998, 3.889, 7.892], [4.974, 6.308, 7.343], [5.481, 9.959, 1.254], [4.384, 5.426, 4.436], [8.588, 3.81, 8.44], [9.248, 5.49, 4.403], [8.656, 5.569, 10.343], [1.236, 8.843, 4.496], [4.195, 7.672, 9.952], [2.191, 6.847, 2.972], [7.338, 1.365, 8.166], [4.967, 6.942, 2.186], [8.975, 3.279, 3.071], [10.4, 6.814, 7.04], [2.574, 1.28, 3.416], [2.326, 4.0, 3.114], [5.011, 0.598, 3.46], [6.311, 9.027, 8.199], [2.907, 0.774, 1.006], [7.008, 7.778, 0.465], [0.788, 9.3, 1.582], [1.375, 8.221, 9.318], [3.277, 0.049, 5.617], [4.948, 2.264, 9.806], [5.504, 5.132, 0.014], [7.64, 5.974, 2.303], [2.495, 5.023, 6.115], [10.257, 1.855, 7.596], [4.443, 3.08, 2.059], [10.044, 0.523, 4.589], [0.389, 0.294, 9.956], [0.875, 4.872, 9.058], [8.688, 2.618, 5.707], [7.633, 1.029, 3.093], [0.313, 9.617, 7.19], [3.773, 7.673, 5.101], [6.708, 3.547, 4.005], [1.214, 2.642, 5.084], [0.05, 4.475, 6.603], [0.186, 5.018, 1.949]], "O": [[9.118, 8.468, 5.191], [2.5, 6.695, 7.77], [3.307, 9.162, 3.044], [3.542, 9.076, 7.833], [3.955, 2.834, 4.968], [3.476, 4.471, 8.817], [2.303, 3.05, 0.272], [6.707, 7.709, 5.861], [9.796, 3.175, 0.274], [9.961, 7.455, 2.714], [7.887, 5.133, 6.219]], "Si": [[4.965, 5.067, 8.583], [5.347, 3.307, 0.669], [2.285, 4.549, 9.931], [0.775, 0.591, 8.264], [0.023, 2.875, 6.215], [9.523, 5.746, 6.04], [2.473, 3.84, 4.85], [6.388, 10.276, 2.743], [3.852, 6.137, 5.968], [6.685, 7.432, 2.137], [1.84, 5.383, 2.226], [2.755, 2.544, 2.115], [2.916, 9.054, 4.702], [6.582, 0.054, 7.283], [8.145, 7.135, 9.768], [5.797, 2.214, 8.342], [0.114, 8.133, 8.092], [3.859, 1.212, 4.514], [0.924, 1.475, 3.867], [8.235, 4.043, 4.573], [7.29, 5.059, 0.852], [4.014, 10.366, 2.124], [1.017, 8.151, 2.911], [8.627, 2.293, 7.685], [9.356, 5.96, 2.783], [1.268, 5.517, 7.358], [3.558, 0.191, 7.295], [6.272, 7.482, 7.421], [7.527, 8.756, 4.963], [8.385, 1.069, 4.725], [10.401, 9.468, 5.46], [4.308, 6.412, 0.682], [10.135, 3.34, 1.86], [1.155, 0.52, 1.086], [9.703, 4.397, 9.605], [3.893, 6.823, 3.563], [7.432, 2.7, 2.682], [7.433, 4.843, 7.774], [0.27, 8.992, 10.358], [2.948, 7.903, 8.794]]}}, "structure_relaxed_by_dft": {"cubic_cell_side_angstrom": 10.408, "positions_angstrom": {"Al": [[4.972, 3.867, 3.749], [3.211, 1.672, 9.811], [5.709, 8.852, 10.106]], "N": [[5.08, 0.98, 7.347], [7.384, 10.357, 5.684], [7.363, 6.488, 8.32], [2.791, 5.553, 0.77], [2.443, 1.069, 8.246], [9.369, 8.262, 9.426], [6.97, 8.707, 3.315], [0.665, 1.891, 2.13], [6.997, 3.367, 1.143], [5.987, 3.883, 7.881], [4.979, 6.298, 7.339], [5.477, 9.954, 1.251], [4.351, 5.406, 4.442], [8.578, 3.812, 8.432], [9.227, 5.494, 4.395], [8.649, 5.571, 10.334], [1.234, 8.841, 4.493], [4.193, 7.668, 9.943], [2.183, 6.84, 2.975], [7.339, 1.361, 8.164], [4.962, 6.929, 2.192], [8.974, 3.281, 3.079], [10.397, 6.808, 7.036], [2.579, 1.287, 3.41], [2.309, 3.998, 3.109], [5.012, 0.604, 3.452], [6.313, 9.019, 8.199], [2.904, 0.77, 1.006], [6.997, 7.762, 0.465], [0.801, 9.288, 1.58], [1.378, 8.201, 9.309], [3.274, 0.053, 5.612], [4.945, 2.262, 9.805], [5.499, 5.126, 0.015], [7.638, 5.969, 2.297], [2.494, 5.005, 6.13], [10.251, 1.854, 7.589], [4.437, 3.091, 2.063], [10.038, 0.528, 4.587], [0.4, 0.291, 9.951], [0.873, 4.858, 9.044], [8.684, 2.614, 5.71], [7.635, 1.025, 3.082], [0.322, 9.618, 7.184], [3.766, 7.662, 5.099], [6.7, 3.537, 4.002], [1.225, 2.636, 5.086], [0.049, 4.478, 6.584], [0.179, 5.019, 1.942]], "O": [[9.111, 8.461, 5.203], [2.508, 6.698, 7.738], [3.301, 9.156, 3.042], [3.542, 9.074, 7.817], [3.952, 2.83, 4.966], [3.472, 4.468, 8.811], [2.293, 3.045, 0.274], [6.696, 7.704, 5.856], [9.792, 3.171, 0.273], [9.957, 7.456, 2.714], [7.874, 5.116, 6.205]], "Si": [[4.962, 5.061, 8.579], [5.346, 3.306, 0.674], [2.28, 4.544, 9.923], [0.778, 0.598, 8.26], [0.03, 2.875, 6.207], [9.517, 5.748, 6.026], [2.479, 3.847, 4.844], [6.388, 10.27, 2.737], [3.832, 6.14, 5.986], [6.679, 7.419, 2.136], [1.831, 5.38, 2.221], [2.753, 2.551, 2.11], [2.914, 9.05, 4.705], [6.582, 0.052, 7.283], [8.14, 7.135, 9.761], [5.797, 2.211, 8.341], [0.117, 8.13, 8.081], [3.859, 1.209, 4.511], [0.931, 1.475, 3.867], [8.214, 4.048, 4.588], [7.287, 5.057, 0.848], [4.014, 10.362, 2.122], [1.022, 8.148, 2.911], [8.623, 2.294, 7.683], [9.347, 5.961, 2.776], [1.265, 5.508, 7.349], [3.553, 0.2, 7.288], [6.267, 7.475, 7.416], [7.52, 8.751, 4.96], [8.378, 1.072, 4.722], [10.395, 9.468, 5.458], [4.301, 6.408, 0.682], [10.127, 3.337, 1.861], [1.151, 0.521, 1.092], [9.69, 4.396, 9.598], [3.882, 6.807, 3.565], [7.435, 2.697, 2.679], [7.423, 4.841, 7.767], [0.278, 8.981, 10.351], [2.954, 7.9, 8.78]]}}, "run_times": ["melt and quench on the learned potential PET-MAD-S 1.6 (with VASP's single points, to correct its pressure), 6 runs (98 to 103 atoms): 5,552 to 8,098 s each on 4 vCPUs (AMD EPYC).", "r²SCAN+rVV10 relaxation in VASP, 6 runs (98 to 103 atoms): 167 to 418 s each on 16 vCPUs (AMD EPYC, Intel Xeon).", "r²SCAN response to a field in VASP, 4 runs (98 to 103 atoms): 414 to 1,037 s each on 16 vCPUs (AMD EPYC, Intel Xeon).", "r²SCAN+rVV10 force constants in VASP, 4 runs (98 to 103 atoms): 406 to 541 s each on 16 vCPUs (AMD EPYC, Intel Xeon).", "r²SCAN+rVV10 elastic constants in VASP, 6 runs (98 to 103 atoms): 556 to 787 s each on 16 vCPUs (AMD EPYC, Intel Xeon).", "HSE06 levels in VASP, 4 runs (98 to 103 atoms): 55 to 114 s each on 16 vCPUs (AMD EPYC, Intel Xeon).", "r²SCAN optical spectrum in VASP, 4 runs (98 to 103 atoms): 273 to 479 s each on 16 vCPUs (AMD EPYC, Intel Xeon)."]}